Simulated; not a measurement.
{"formula": "Ir2S3", "space_group": "Pbcn", "property": "relaxed structure and ground state", "method": {"name": "r²SCAN0", "program": "dft", "in_general": "The crystal is relaxed with density functional theory in a plane-wave PAW code, using r²SCAN0, a hybrid of r²SCAN with a quarter of exact exchange, with spin. DFT starts from a learned potential's guess (PET-MAD or PET-OMat) where that lies near the starting structure, and from the starting structure too where the guess goes far. A few collinear magnetic orders are tried wherever a moment survives, and the relaxation keeps the starting symmetry unless such an order lowers it. All this is at 0 K, for perfectly ordered crystals, without zero-point energy, spin–orbit coupling, a Hubbard U or long-range dispersion forces. Here r²SCAN relaxes each crystal first and searches its magnetic orders. r²SCAN0 then relaxes it again on a coarser k-mesh, and its energy is corrected to the usual mesh by the change that r²SCAN shows between the two. In HSE06, where we tested it, that leaves an error of about 2 meV per atom in an insulator, and up to 20 in a metal. Where both functionals give a crystal no moments and a gap of over 0.15 eV, and r²SCAN shows that the coarser mesh displaces its structure, that is corrected in the same way.", "caveats": ["Here k is in the reciprocal axes of the conventional cell. r²SCAN0 is meant for wide gaps. In our tests, those that it put under 5 eV were 0.8 eV too wide on average."]}, "values": {"volume_Å3_per_atom": 15.51, "density_g_per_cm3": 10.29, "formation_energy_eV_per_atom": -0.689, "band_gap_eV": 2.67, "least_direct_gap_eV": 2.67, "magnetic_order": "none"}, "structure": {"cell": {"a": 8.442, "b": 5.988, "c": 6.135}, "sites": [["Ir", "8d", 0.1072, 0.2495, 0.0305], ["S", "4c", 0, 0.545, 0.25], ["S", "8d", 0.1497, 0.1092, 0.3904]], "relaxed_in": "r²SCAN0", "starting_structure": "a calculated one from the Materials Project", "before_relaxation": {"space_group": "Pbcn", "cell": {"a": 8.514, "b": 6.04, "c": 6.175}, "sites": [["Ir", "8d", 0.108, 0.2492, 0.0296], ["S", "4c", 0, 0.5447, 0.25], ["S", "8d", 0.1501, 0.1094, 0.3911]]}}, "notes_on_the_results": {"notes": ["Relaxed Ir₂S₃: space group Pbcn, 20 atoms in the primitive cell, 15.51 Å³ per atom, 10.29 g/cm³", "Neighbours: Ir has 6 S at 2.30 to 2.40 Å [IrS₆ octahedron, angles 78 to 109°]. S1 has 4 Ir (2 at 2.30 and 2 at 2.40 Å). S2 has 4 Ir (1 at 2.34, 2 at 2.38 and 1 at 2.39 Å). The shortest Ir–Ir distance is 3.25 Å.", "Formation energy: −0.689 eV per atom, from fcc Ir (space group Fm-3m) and orthorhombic S₈ (space group Fddd).", "Magnetism: no moments.", "r²SCAN had relaxed the crystal to 15.80 Å³ per atom.", "Band gap (r²SCAN0): 2.67 eV, direct, at Γ. On this structure r²SCAN's gap is 1.18 eV, from Γ to a point near k = (0.43, 0.5, 0.35), and its least direct gap is 1.24 eV. Here k is in the reciprocal axes of the conventional cell. r²SCAN0 is meant for wide gaps. In our tests, those that it put under 5 eV were 0.8 eV too wide on average."]}, "run_times": {"this_calculation": ["r²SCAN single point, 3 runs (20 atoms): from 6 s (3×3×3 k-mesh) to 11 s (108 k-points) on 4 vCPUs (AMD EPYC), summing to 27 s.", "r²SCAN single point (20 atoms, 192 k-points): 17 s on 16 vCPUs (Intel Xeon).", "r²SCAN relaxation (20 atoms, 36 k-points, 6 steps): 6 s on 16 vCPUs (AMD EPYC).", "r²SCAN0 relaxation (20 atoms, 3×3×3 k-mesh, 5 steps): 42 s on 16 vCPUs (AMD EPYC).", "r²SCAN single point with band energies (20 atoms, 36 k-points, bands at 73 k-points): 15 s on 16 vCPUs (AMD EPYC).", "r²SCAN single point with band energies, 2 runs (20 atoms, 36 k-points): 17 s (bands at 27 k-points) and 22 s (bands at 28 k-points) on 4 vCPUs (AMD EPYC).", "r²SCAN0 single point with band energies (20 atoms, 64 k-points, bands at 2 k-points): 48 s on 16 vCPUs (AMD EPYC).", "Together these used 39 vCPU-minutes."]}}